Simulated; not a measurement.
{"formula": "Sr2BiFeO6", "space_group": "Fm-3m", "property": "Bader charges", "method": {"name": "r²SCAN+U (U = 2.5 eV on Fe), with Bader's analysis of the density", "program": "our DFT code", "known_error": "In our tests on over 100 crystals, our DFT code's and VASP's mean charges of an element differed by 0.01 e in the median, and by about 0.3 e at most, in perchlorates, where our DFT code's match a calculation with all the electrons."}, "notes": ["A Bader charge is not an oxidation state: in a salt it's usually smaller, and in an alloy it also counts how the atoms share the space.", "Our own script averages the atoms' charges, and gives any maximum of the density on a bond between two like atoms of a non-metal or metalloid to those atoms.", "The values leave out spin–orbit coupling.", "The remaining notes are on the crystal's structure and ground state.", "In our tests on oxides, the gap in r²SCAN with a U missed measured ones by 0.5 eV on average, and was about as often too wide as too narrow.", "r²SCAN+U can choose the wrong magnetic order, or give one to a crystal that really has none."], "caution": "The crystal's structure or ground state is in some doubt; see the notes after the results.", "structure": {"cell": {"a": 8.11}, "sites": [["Sr", "8c", 0.25, 0.25, 0.25], ["Bi", "4a", 0, 0, 0], ["Fe", "4b", 0.5, 0.5, 0.5], ["O", "24e", 0.2556, 0, 0]], "relaxed_in": "r²SCAN+U (U = 2.5 eV on Fe)", "starting_structure": "a calculated one from the Materials Project"}, "values": {"mean_charges_e": {"Sr": 1.65, "Bi": 2.6, "Fe": 1.97, "O": -1.31}, "mean_basin_volumes_Å3": {"Sr": 16.8, "Bi": 11.6, "Fe": 7.1, "O": 13.5}}, "ground_state": {"method": "r²SCAN+U", "program": "our DFT code", "energy_above_hull_meV_per_atom": 32, "magnetic_order": "antiferromagnetic"}, "notes_on_the_results": {"notes": ["The remaining notes are on the crystal's structure and ground state.", "The crystal lies 32 meV per atom above another structure of this formula, one from Alexandria in space group P2_1/c.", "In its magnetic order, a distortion strains the crystal by up to 0.2%, which is averaged out in the structure that is given."]}, "run_times": {"this_property": ["Our DFT code, r²SCAN+U single point with Bader charges (20 atoms, 150 k-points, spin-polarised): 21 s on 16 vCPUs (AMD EPYC)."]}}